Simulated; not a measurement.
{"material": "A free film of polar orthorhombic (Pca2₁) Hf0.5Zr0.5O2 with (101) faces, 8 layers of cations thick, at its crystal's own lattice, with 1 × (O added as a peroxide) on each face of the cell", "series": ["A free film of polar orthorhombic (Pca2₁) Hf0.5Zr0.5O2 with (101) faces, 8 layers of cations thick, at its crystal's own lattice, with both faces ended alike. What changes is the ending.", "A free film of a compound in the phase polar orthorhombic (Pca2₁) with (101) faces, 8 layers of cations thick, at its crystal's own lattice, with 1 × (O added as a peroxide) on each face of the cell. What changes is the compound.", "A free film of Hf0.5Zr0.5O2 with faces that come from the fluorite cube's {110}, 8 layers of cations thick, at its crystal's own lattice, with 1 × (O added as a peroxide) on each face of the cell. What changes is the phase and its face.", "A free film of polar orthorhombic (Pca2₁) Hf0.5Zr0.5O2 with (101) faces, 8 layers of cations thick, at its crystal's own lattice, with n × (O added as a peroxide) on each face of the cell. What changes is the number n."], "method": "Plane-wave PAW DFT in VASP 6.6.1, with static nuclei and a 600 eV cutoff, on a neutral periodic film of Zr8Hf8O34 with 14 Å of vacuum and a dipole correction. It was cut from the crystal's r²SCAN+rVV10 structure (indexed on a cell of 5.248, 5.039 and 5.061 Å at 90.0°, 90.2° and 90.0°), with a face of 5.039 × 7.304 Å at 90.0°. Hf and Zr fill alternate planes, which cross the film. Energies are on a 2×1 k-mesh that is shifted off Γ. Levels are on a 2×2 one with Γ, which can miss a band's edge, and so are HSE06's energies, as differences from r²SCAN+rVV10's. One-shot HSE06 is HSE06's energy and levels on r²SCAN+rVV10's orbitals, without self-consistency. There is no vibrational energy, substrate or electrode. The learned potential PET-MAD, with an electrostatic term of ours, relaxed 840 arrangements of a face on 1 cut of the crystal, with the inside held, and then 46 whole films. It also relaxed 8 starts made from the forms that like films take at another thickness or strain, in a smaller cell or in a like compound, or from its own with Hf and Zr exchanged. This film comes from such a start. With steps from PET-MAD, r²SCAN+rVV10 relaxed 3 structures, and this is the lowest that keeps the phase. The others ended -0.22 and +0.37 eV from it. No larger cell was searched, and no other phase unless this film or a like one fell into it. Every atom was free, with no symmetry. The other functionals' values are single points on that structure and on its crystal's. By our own marks, a film keeps its phase if at most a twentieth of its middle layers' bonds break, as few are new, and as vectors they lie within 0.35 Å of the crystal's on average. A bond that moves by over 1.2 Å counts as broken.", "known_errors": ["We have no measured energy for this sort of ending.", "The crystals' ionisation energies in HSE06, one-shot or self-consistent, against 9 from photoemission on oxides and GaN: 7% off on average (our mark is 10%), and 3 are too large in size; the changes between them are 71% off (mark 50%), and 24 of 27 go the right way. This missed our marks.", "A search with twice the effort, from another seed, found a lower form, by over 0.02 J/m², in 3 of 34 films with an ending or moved ions that keep their phase. The largest gain was 0.09 J/m², or 8% of their mean surface energy.", "The records give the forms so found, but a film with no such start may have missed as much.", "In PBEsol, Quantum ESPRESSO's energies for each area differ from VASP's by 1.1% on average, in 82 of our bare films.", "On average over the 306 of our bare Hf0.5Zr0.5O2 films that had both, one-shot HSE06 differs from self-consistent HSE06 by 0.2% in the energy for each area, +0.05 eV (+0.6%) in the ionisation energy and +0.13 eV (+2.4%) in the gap."], "doubts": ["Some of these results are doubtful; see the notes after them."], "thickness_at_the_crystal's_density_nm": 1.45, "r²SCAN+rVV10_phase": "Of the 81 bonds that its middle has as cut, it has broken 1, and it has made 2 new. As vectors they lie 0.32 Å from the crystal's. The coordination there is 6.6. So it keeps its phase. It is only metastable, as another film that was found lies 0.22 eV a cell (14 meV per cation) lower in r²SCAN+rVV10, at the same lattice. Of the 81 bonds that that one's middle has as cut, it has broken 1, and it has made 9 new. As vectors they lie 0.49 Å from the crystal's. The coordination there is 6.8. So it has left its phase, as it was cut. Of the compound's crystals that we calculated, each turned and strained to fit, the nearest to its middle is tetragonal (P4₂/nmc), with the atoms a root-mean-square 0.21 Å off, and the next is polar orthorhombic (Pca2₁), at 0.42 Å. That is no close fit.", "energies": {"about": "The film's energy over that of its crystal and the gases, for the area of its two faces, so it's their mean. The cell takes up 1 O2, as free molecules at 0 K.", "excess_energy_J_per_m2": {"r²SCAN+rVV10": 2.03, "r²SCAN": 1.823, "PBEsol": 1.63, "LDA": 1.702, "one-shot HSE06": 1.728, "HSE06": 1.715, "spread_as_percent_of_the_main_value": 20}, "the_compound's_usual_phase": "monoclinic (P2₁/c)", "the_film's_energy_over_that_phase's_crystal_and_the_gases_meV_per_cation": {"r²SCAN+rVV10": 621.4, "r²SCAN": 578.1, "PBEsol": 523.2, "LDA": 531.9, "one-shot HSE06": 562.2, "HSE06": 559.0}, "its_own_crystal's_part_of_that_meV_per_cation": {"r²SCAN+rVV10": 38.7, "r²SCAN": 54.6, "PBEsol": 55.2, "LDA": 43.3, "one-shot HSE06": 66.1, "HSE06": 66.5}, "coverage": "2.72 × (O added as a peroxide) per nm²", "energy_of_the_change_from_the_bare_film_eV": {"for": "each (O added as a peroxide)", "r²SCAN+rVV10": -0.408, "r²SCAN": -0.293, "PBEsol": -0.464, "LDA": -0.813, "one-shot HSE06": -0.173, "HSE06": -0.185, "methods_agree_on_the_sign": "yes"}}, "r²SCAN+rVV10_stress": {"about": "The film's stress beyond its crystal's, as the mean of its two faces. It's positive where a face would shrink, and x is along the cell's first axis.", "excess_stress_N_per_m": {"xx": -3.64, "yy": 3.07, "xy": -0.35}}, "r²SCAN+rVV10_polarisation": {"the_crystal's_bound_charge_by_formal_charges": "0.87 e on each face of the cell (38 μC/cm²), positive on the bottom", "cations'_mean_shift_against_the_anions_along_x_y_and_the_normal_A": {"in_the_crystal": [0.0, -0.211, -0.197], "in_the_film's_middle": [-0.032, -0.121, -0.02]}, "about_that_shift": "The film's is the crystal's, plus the mean change in each middle cation's offset from the centre of the 8 anions that are its nearest in the unstrained crystal.", "that_shift_in_the_middle_along_the_crystal's_as_percent_of_it": 35}, "levels_eV": {"the_top's_vacuum_over_the_bottom's": {"r²SCAN+rVV10": 2.21, "r²SCAN": 2.22, "PBEsol": 2.07, "LDA": 2.05, "HSE06": 2.36}, "about_the_edges": "Against the vacuum beside each face. The film's own edges are its last filled and first empty levels, wherever in the film they lie. The crystal's edges are those of the bulk, placed by the mean potential at the middle layers' cations, so they leave out surface states and confinement.", "the_film's_own_edges": {"r²SCAN+rVV10": {"top": {"ionisation_energy": 6.92, "electron_affinity": 4.54}, "bottom": {"ionisation_energy": 4.71, "electron_affinity": 2.33}, "gap": 2.38}, "one-shot HSE06": {"top": {"ionisation_energy": 7.71, "electron_affinity": 3.97}, "bottom": {"ionisation_energy": 5.49, "electron_affinity": 1.76}, "gap": 3.74}, "HSE06": {"top": {"ionisation_energy": 7.7, "electron_affinity": 4.19}, "bottom": {"ionisation_energy": 5.34, "electron_affinity": 1.83}, "gap": 3.51}}, "the_crystal's_edges": {"r²SCAN+rVV10": {"top": {"ionisation_energy": 8.51, "electron_affinity": 4.01}, "bottom": {"ionisation_energy": 6.29, "electron_affinity": 1.79}, "gap": 4.5}, "one-shot HSE06": {"top": {"ionisation_energy": 9.26, "electron_affinity": 3.54}, "bottom": {"ionisation_energy": 7.04, "electron_affinity": 1.32}, "gap": 5.72}, "HSE06": {"top": {"ionisation_energy": 9.33, "electron_affinity": 3.7}, "bottom": {"ionisation_energy": 6.97, "electron_affinity": 1.34}, "gap": 5.63}}, "change_in_the_crystal's_ionisation_energy_from_the_bare_film_as_the_faces'_mean": {"r²SCAN+rVV10": 0.74, "one-shot HSE06": 0.74, "HSE06": 0.79, "methods_agree_on_the_sign": "yes"}, "a_triplet's_energy_over_this_state_in_r²SCAN+rVV10": "about 3.5. "}, "r²SCAN+rVV10_structure": {"about": "Coordinations are Hoppe's effective ones, with their weighted bond lengths. An anion's charge is Bader's, with its hydrogens'. A face's anions are those down to 1.2 Å under its outer layer of cations.", "space_group_within_0.05_A": "P1", "its_cut_leaves_two_like_faces": false, "the_crystal": {"coordination": 6.8, "bond_A": 2.139, "bader_charge_e": 2.67, "anions": ["4 O on 3 cations at 2.11 Å, -1.33 e", "4 O on 4 cations at 2.18 Å, -1.34 e"]}, "layers_of_cations_from_the_top": {"coordination": [5.8, 6.0, 6.9, 6.3, 6.4, 6.9, 6.8, 5.9], "bond_A": [2.104, 2.107, 2.157, 2.125, 2.12, 2.146, 2.141, 2.1], "bader_charge_e": [2.6, 2.65, 2.69, 2.67, 2.67, 2.68, 2.65, 2.61]}, "spacings_between_them_A": [1.612, 1.894, 1.836, 1.837, 1.71, 2.064, 1.363], "their_changes_from_the_crystal's_percent": [-11.4, 4.2, 1.0, 1.1, -6.0, 13.5, -25.0], "each_face's_anions_and_any_foreign_ones_inside": {"top": ["3 O on 3 cations at 2.11 Å, -1.30 e", "2 O of a peroxide on 1 cation at 2.00 Å, -0.62 e"], "bottom": ["3 O on 3 cations at 2.13 Å, -1.31 e", "2 O of a peroxide on 2 cations at 2.23 Å, -0.69 e"]}, "cell_A": [[5.039, 0.0, 0.0], [0.0, 7.304, 0.0], [0.0, 0.0, 28.5]], "fractional_positions": {"O": "0.8852 0.1071 0.7551; 0.8924 0.9132 0.7497; 0.4703 0.4944 0.7176; 0.9483 0.5138 0.7060; 0.4980 0.0136 0.6989; 0.9948 0.2169 0.6568; 0.9609 0.8092 0.6479; 0.4629 0.7227 0.6449; 0.4930 0.2858 0.6404; 0.0098 0.4954 0.5964; 0.5425 0.9903 0.5868; 0.0481 0.0651 0.5754; 0.5419 0.5237 0.5704; 0.0638 0.7515 0.5355; 0.5031 0.2388 0.5219; 0.9851 0.3292 0.5138; 0.5518 0.7874 0.5129; 0.0110 0.0001 0.4651; 0.5446 0.5000 0.4568; 0.5127 0.0348 0.4500; 0.0688 0.6037 0.4499; 0.0671 0.2782 0.4132; 0.4758 0.7616 0.3937; 0.5485 0.2840 0.3846; 0.9581 0.8451 0.3827; 0.0024 0.5170 0.3358; 0.0466 0.1213 0.3304; 0.5193 0.0183 0.3272; 0.5028 0.5388 0.3261; 0.9797 0.8002 0.2753; 0.4012 0.2869 0.2671; 0.4567 0.7821 0.2612; 0.9079 0.3821 0.2488; 0.9046 0.1823 0.2449", "Hf": "0.7114 0.2659 0.7063; 0.2274 0.4945 0.6574; 0.7641 0.7463 0.5839; 0.2856 0.9993 0.5201; 0.7546 0.2565 0.4584; 0.2867 0.5041 0.3943; 0.7214 0.7738 0.3279; 0.2384 0.0268 0.2735", "Zr": "0.7039 0.7460 0.7057; 0.2686 0.0058 0.6415; 0.7656 0.2698 0.5821; 0.2766 0.5216 0.5172; 0.7570 0.7764 0.4499; 0.2495 0.0366 0.3940; 0.7220 0.2835 0.3156; 0.2262 0.5550 0.2743"}}, "notes_on_the_results": {"doubts": ["By formal charges, the crystal's polarisation and any moved ions leave over 11 μC/cm² on each face. So its energy and stress include those of the field and the changed polarisation throughout it, and aren't its faces' own.", "It may be partway to the tetragonal (P4₂/nmc) phase, whose crystal, turned and evenly strained, fits its middle better than its own does: the atoms are a root-mean-square 0.27 Å off, against 0.31.", "The bare film that its change counts from is only metastable, 0.21 J/m² over one that has left the phase, in r²SCAN+rVV10.", "No barrier towards the lower film was calculated, so this one may only rest on a shoulder on the way there."]}, "run_times": ["a crystal's r²SCAN+rVV10 relaxation in VASP, with steps from PET-MAD, 5 runs (12 to 24 atoms): 246 to 776 s each on 16 vCPUs (AMD EPYC, Intel Xeon).", "a search of the faces with the learned potential PET-MAD, 5 runs (48 to 50 atoms): 270 to 357 s each on 16 vCPUs (AMD EPYC).", "a film's r²SCAN+rVV10 relaxation in VASP, with steps from PET-MAD, 8 runs (48 to 50 atoms): 386 to 1,364 s each on 16 vCPUs (AMD EPYC, Intel Xeon).", "relaxations with the learned potential PET-MAD, 7 runs (48 to 50 atoms): 37 to 156 s each on 8 vCPUs (AMD EPYC, Intel Xeon).", "a film's single points in VASP, in r²SCAN+rVV10, r²SCAN, PBEsol and the LDA, with Bader's charges by critic2, 2 runs (48 to 50 atoms): 737 to 1,227 s each on 16 vCPUs (AMD EPYC).", "a film's r²SCAN+rVV10 single point in VASP, as a triplet (50 atoms): 2,984 s on 16 vCPUs (Intel Xeon).", "a film's one-shot HSE06 single point in VASP, after one in r²SCAN+rVV10, 2 runs (48 to 50 atoms): 612 to 873 s each on 16 vCPUs (AMD EPYC, Intel Xeon).", "a film's HSE06 single point in VASP, after one in r²SCAN+rVV10, 2 runs (48 to 50 atoms): 5,408 to 6,895 s each on 32 vCPUs (AMD EPYC, Intel Xeon).", "a crystal's single points in VASP, in r²SCAN+rVV10, r²SCAN, PBEsol and the LDA, with Bader's charges by critic2 (12 atoms): 143 s on 8 vCPUs (Intel Xeon).", "a crystal's one-shot HSE06 single point in VASP, after one in r²SCAN+rVV10, 3 runs (12 atoms): 174 to 288 s each on 8 vCPUs (AMD EPYC).", "a crystal's HSE06 single point in VASP, after one in r²SCAN+rVV10, 3 runs (12 atoms): 929 to 1,161 s each on 32 vCPUs (AMD EPYC).", "a crystal's single points in VASP, in r²SCAN+rVV10, r²SCAN, PBEsol and the LDA, with Bader's charges by critic2, 2 runs (12 atoms): 169 to 322 s each on 16 vCPUs (AMD EPYC).", "a molecule's r²SCAN+rVV10 relaxation in VASP, with steps from PET-MAD, and its single points in the other functionals (2 atoms): 832 s on 16 vCPUs (AMD EPYC)."]}